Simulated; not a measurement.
{"formula": "NaAgGeBr4", "space_group": "Imma", "property": "effective masses", "method": {"name": "r²SCAN+rVV10 without spin–orbit coupling or phonons, as the bare bands' conductivity masses, averaged over each edge's carriers at 300 K", "program": "The DFT code and BoltzTraP2 26.3.1", "known_error": "In our tests against HSE06 with spin–orbit coupling, r²SCAN's mean masses were 8% off for the electrons of 12 semiconductors and 13% off for the holes of nine, which were mostly too light."}, "notes": ["A carrier's mass is the harmonic mean over directions.", "The distance to the next band is the least at one k-point, among the states within 0.1 eV of the edge.", "Coordinates of k are in the reciprocal axes of the conventional cell.", "The remaining notes are on the crystal's structure and ground state.", "r²SCAN+rVV10 puts Cu's and Ag's filled d levels too high, so such a compound's gap is typically 1 to 2 eV too narrow, and can close."], "structure": {"cell": {"a": 8.17, "b": 8.233, "c": 12.015}, "sites": [["Na", "4c", 0.25, 0.25, 0.25], ["Ag", "4e", 0, 0.25, 0.6363], ["Ge", "4a", 0, 0, 0], ["Br", "8h", 0, 0.0074, 0.2311], ["Br", "8i", 0.2404, 0.25, 1.0037]], "relaxed_in": "r²SCAN+rVV10", "starting_structure": "a calculated one from the Alexandria database"}, "values": {"electron_mass_mₑ": 0.51, "electron_masses_by_direction_mₑ": {"along b": 0.29, "along a": 0.71, "along c": 0.9}, "electron_density_of_states_mass_mₑ": 0.91, "effective_density_of_conduction_states_at_300_K_per_cm3": 2.2e+19, "conduction_bottom_at": "zone-boundary point k = (0.5, 0, 0.5)", "distance_to_the_next_conduction_band_eV": 0.74, "hole_mass_mₑ": 1.7, "hole_masses_by_direction_mₑ": {"along c": 1.3, "along a": 1.7, "along b": 2.5}, "hole_density_of_states_mass_mₑ": 2.2, "effective_density_of_valence_states_at_300_K_per_cm3": 8e+19, "valence_top_at": "zone-boundary point k = (0, 0, 1)", "distance_to_the_next_valence_band_eV": 0.01}, "ground_state": {"method": "r²SCAN+rVV10", "program": "dft", "energy_above_hull_meV_per_atom": 38, "magnetic_order": "none"}, "run_times": {"this_property": ["r²SCAN+rVV10 single point with band energies, 6 runs (14 atoms, 3×3×3 k-mesh): from 7 s (bands at 27 k-points) to 35 s (bands at 320 k-points) on 16 vCPUs, summing to 1.7 min.", "BoltzTraP2, band interpolation and Boltzmann transport (14 atoms, 4 bands, 644 irreducible k-points): 15 s on 4 vCPUs (AMD EPYC).", "Together these used 28 vCPU-minutes."]}}